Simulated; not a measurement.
{"material": "amorphous SiO₂/largely crystalline HfO₂ with an oxide layer of 50% Gd and 50% La, at 10.9×10¹⁴ cations/cm²", "family": "thinner and thicker dipole layers between amorphous silica and largely crystalline hafnia", "design": {"dopant": "Gd", "codopant": "La", "share": 50, "cations": 12}, "added_cations_1e14_per_cm2": {"Gd": 5.44, "La": 5.44}, "method": "Learned potentials made this structure. NEP89 quenched the two films, and PET-MAD relaxed them, and then, with every mass set to 25 u, melted the middle of the stack at 5000 K, held it at 3200 K for 4.5 ps, cooled it to 1400 K in 9 ps and then to 100 K, and relaxed it. r²SCAN in VASP at 420 eV (PAW, Γ point, dipole correction) then relaxed it for up to 12 steps, towards 0.12 eV/Å. Atoms tagged 0 stayed where the potentials put them, and those tagged 2 moved as one body. A threshold shift is the vacuum step of a blank, which is the same stack with a layer of HfO₂, less this stack's. The learned potential is poor for open 4f shells, so it melted Y in place of Gd, and only the DFT relaxation tells the two apart. There Gd is trivalent, with its 4f electrons held in the core, so their levels are left out of the gap. Our DFT code has no PAW file of Eu, Gd or Yb with 4f in the core, so VASP calculated these cells. The undoped ones are our DFT code's. The blank's layer has as many cations as this one. What HSE06 adds to the blank is taken from a blank with eight. No cell was tested for whether bonds still join the silica to the hafnia.", "check_against_measurements": "At this dose the method failed its check. With La, Al and Y, mean shifts from the blank were 0.37 V off, where predicting no shift gives 0.29, though the three came out in the measured order. From the stack with no layer, which wasn't the check's zero, they were 0.20 V off. The measured values were interpolated or scaled from other doses, and the other elements and quantities are unchecked at this one. Measured with Gd alone, in other stacks: about −0.35 V from a cap of unknown dose, though +0.11 V without the gate's silicon overlayer (Caraveo-Frescas et al., Applied Physics Letters, 2012). Measured with La alone, in other stacks: −55 mV for each 10¹⁴/cm² (Suarez-Segovia et al., IEEE Electron Device Letters), and −0.35 V from a cap of unknown dose (Sato et al., VLSI Symposium 2008).", "limits": "There is no silicon channel, gate metal or fixed charge, and the layer was put at the interface by hand. The potentials have no explicit long-range electrostatics. PET-MAD's energies favour large dipoles more than r²SCAN's do, so it probably exaggerates differences between layers. The slab's free faces can set its gap. The melt's height is fixed by an assumed volume for each oxide, which the added thickness mostly repeats.", "note": "This is one small glass. Its step scatters from glass to glass by 0.6 to 1.2 V, depending on the layer, so only the mean of many is a prediction. A state's shares are of its weight inside VASP's PAW spheres, and another division would give other shares.", "zero_of_the_shifts": "The blank only adds HfO₂ to HfO₂, which should shift nothing, yet its vacuum step lies 0.41 ± 0.05 V from that of the stack with no layer, for an unknown cause. So the zero of these shifts is unsure by about that much, and those from the blank were mostly more negative than the measured ones.", "threshold_shift_of_all_cells_V": {"mean": -0.717, "standard_error": 0.077, "cells": 127, "mean_from_the_stack_with_no_layer": -0.307}, "r2SCAN": {"vacuum_step_hafnia_less_silica_eV": -0.275, "slab_gap_eV": 4.134, "highest_filled_state_shares": {"O": 0.92, "Si": 0.0, "Hf": 0.04, "La": 0.02, "Gd": 0.02}, "lowest_empty_state_shares": {"O": 0.44, "Si": 0.3, "Hf": 0.0, "La": 0.13, "Gd": 0.14}, "threshold_shift_V": -1.481, "largest_force_left_eV_per_angstrom": 0.513, "dopants": {"Gd": {"effective_coordination_number": 5.78, "oxygen_bond_angstrom": 2.292, "share_of_its_oxygens_on_Si": 0.5, "share_of_its_oxygens_on_Hf": 0.46}, "La": {"effective_coordination_number": 5.21, "oxygen_bond_angstrom": 2.399, "share_of_its_oxygens_on_Si": 0.61, "share_of_its_oxygens_on_Hf": 0.32}}, "Si_O_Si_bridges": 38, "oxygens_on_one_Si": 20, "O_O_bonds": 0}, "structure_from_the_learned_potentials": {"cell_angstrom": [10.5, 10.5, 31.0], "elements": "O O O O O O O O O Si O O Si Si O Si Si Si O O O O O O O Si O O O O O Si O O O O O O O O O O Si Si Si O Si O O O Si O O O Si Si O O Si Si Si O Si O Si Si O O Si O Si Si O Hf O O Hf Hf Hf O O Hf Hf O O O O Hf O O O O Hf Hf Hf Hf Hf O O O O Hf Hf O O O Hf O Hf O O O Hf Hf O O Hf O O Hf O Hf O O O Hf Hf O O O O O O Hf O O O O O O O O O O La O O O O O La Gd O O O O O La O Gd O O Gd La La O La Gd O O O O Gd Gd", "tags": "011011101101010001010010001001110010000111001101111111010001000001001111211122121221111211221111112221122222122211212222221212211111221222121111111111111111111111111111111111", "positions_angstrom": [[2.528, 2.356, 7.869], [5.028, 6.477, 13.268], [8.764, 10.315, 10.598], [9.384, 2.866, 5.596], [2.458, 1.289, 12.324], [2.822, 3.983, 11.789], [5.235, 2.863, 15.885], [5.701, 1.542, 8.254], [4.049, 2.064, 10.399], [2.234, 8.209, 9.935], [9.777, 0.232, 5.866], [2.345, 7.249, 11.209], [1.121, 2.605, 8.643], [10.324, 4.254, 16.551], [4.651, 5.591, 5.326], [5.046, 5.304, 8.481], [5.757, 1.38, 6.642], [9.756, 9.223, 9.854], [10.267, 6.33, 7.682], [6.598, 1.465, 10.59], [6.161, 8.542, 7.984], [0.676, 4.146, 8.486], [4.617, 0.465, 13.671], [8.3, 8.687, 6.314], [2.06, 7.514, 8.467], [2.782, 2.344, 6.25], [3.229, 7.318, 14.822], [6.246, 7.569, 5.541], [6.214, 5.723, 7.449], [9.166, 7.781, 10.326], [0.899, 9.221, 10.084], [8.99, 6.324, 11.106], [2.756, 3.814, 5.562], [6.211, 10.37, 6.167], [5.391, 3.48, 13.362], [10.495, 1.789, 7.802], [9.468, 9.701, 8.32], [2.093, 6.323, 6.157], [4.251, 1.66, 6.028], [3.773, 8.875, 9.633], [1.401, 2.274, 10.193], [7.47, 6.035, 11.614], [6.706, 8.83, 6.487], [8.045, 3.649, 6.183], [4.392, 6.21, 14.769], [3.05, 2.329, 14.592], [3.29, 5.213, 6.145], [0.013, 0.151, 18.235], [1.087, 4.719, 15.681], [5.093, 6.601, 9.562], [3.03, 0.884, 13.809], [5.522, 3.985, 9.497], [6.219, 9.16, 10.414], [10.115, 6.137, 12.24], [1.117, 7.121, 7.196], [4.316, 3.326, 14.625], [1.428, 1.684, 5.602], [7.371, 4.934, 5.354], [9.78, 4.975, 8.448], [2.671, 2.468, 11.228], [6.162, 5.963, 5.844], [6.855, 2.518, 6.206], [9.676, 9.382, 6.75], [8.59, 4.231, 7.623], [10.389, 1.69, 6.17], [5.286, 8.323, 9.357], [3.717, 4.89, 7.675], [0.492, 8.458, 6.504], [7.178, 10.408, 10.968], [9.231, 5.215, 9.92], [5.455, 2.243, 9.673], [6.598, 9.583, 16.612], [3.545, 9.216, 25.674], [3.529, 4.409, 20.248], [2.233, 10.304, 14.653], [7.036, 8.254, 21.735], [1.796, 2.816, 25.243], [1.796, 8.065, 25.241], [0.064, 4.506, 20.334], [7.048, 6.776, 25.61], [8.954, 3.28, 19.889], [3.545, 5.401, 24.143], [5.296, 8.064, 25.242], [5.572, 6.084, 15.859], [7.118, 5.615, 18.226], [8.995, 5.076, 16.144], [7.087, 2.99, 21.661], [0.049, 0.151, 24.142], [0.105, 5.715, 21.993], [10.314, 2.653, 16.825], [0.044, 3.966, 25.667], [5.295, 9.531, 23.854], [1.754, 1.919, 21.642], [5.326, 1.922, 21.612], [5.292, 7.056, 21.513], [0.065, 9.825, 20.153], [7.116, 4.426, 19.932], [8.787, 8.585, 19.879], [0.047, 6.777, 25.61], [3.547, 1.526, 25.616], [1.796, 4.28, 23.852], [7.041, 9.749, 20.352], [3.532, 9.832, 20.184], [8.798, 9.535, 23.85], [1.798, 1.554, 23.662], [8.799, 6.806, 23.656], [8.796, 2.814, 25.236], [0.047, 9.218, 25.667], [8.791, 1.923, 21.555], [7.043, 3.965, 25.663], [5.293, 1.552, 23.656], [7.047, 1.525, 25.607], [8.81, 7.154, 21.556], [1.832, 7.177, 21.468], [5.296, 6.803, 23.658], [1.807, 0.654, 20.11], [5.294, 2.815, 25.237], [8.795, 4.283, 23.848], [8.802, 1.555, 23.654], [0.045, 5.4, 24.141], [1.798, 6.802, 23.658], [7.046, 0.148, 24.141], [10.491, 0.453, 21.92], [3.546, 3.968, 25.669], [7.955, 2.379, 15.745], [7.045, 5.4, 24.141], [3.546, 0.15, 24.147], [0.016, 3.029, 21.864], [7.026, 0.428, 22.027], [3.408, 3.788, 18.196], [3.593, 8.247, 21.606], [5.37, 0.636, 20.049], [1.799, 9.529, 23.85], [8.797, 8.067, 25.238], [3.462, 7.261, 17.755], [3.546, 6.775, 25.613], [0.046, 1.526, 25.613], [5.294, 4.281, 23.847], [3.552, 5.705, 21.983], [7.046, 9.216, 25.667], [5.107, 9.018, 16.266], [3.522, 2.99, 21.766], [1.681, 3.236, 20.017], [7.022, 5.695, 21.849], [1.697, 1.852, 18.006], [8.947, 5.855, 20.032], [7.023, 3.05, 18.245], [5.124, 5.83, 19.91], [3.48, 0.273, 18.165], [0.146, 4.803, 18.132], [5.496, 8.909, 13.783], [2.126, 5.68, 17.444], [0.775, 7.448, 17.029], [5.264, 3.287, 20.015], [1.858, 5.802, 19.94], [0.061, 8.229, 21.655], [6.713, 0.334, 17.647], [9.234, 7.012, 17.841], [7.168, 9.964, 15.145], [5.527, 7.147, 17.973], [1.79, 8.676, 19.875], [3.572, 0.43, 21.96], [5.121, 1.963, 18.135], [6.937, 1.584, 14.076], [1.693, 5.829, 12.931], [8.589, 0.636, 19.984], [2.474, 8.965, 16.593], [6.996, 4.31, 16.435], [7.067, 10.249, 12.55], [3.601, 4.785, 14.754], [7.37, 8.344, 17.312], [5.375, 8.583, 19.785], [8.652, 1.555, 17.809], [5.592, 5.102, 11.76]]}, "structure_after_r2SCAN": {"cell_angstrom": [10.5, 10.5, 31.0], "elements": "O O O O O O O O O Si O O Si Si O Si Si Si O O O O O O O Si O O O O O Si O O O O O O O O O O Si Si Si O Si O O O Si O O O Si Si O O Si Si Si O Si O Si Si O O Si O Si Si O Hf O O Hf Hf Hf O O Hf Hf O O O O Hf O O O O Hf Hf Hf Hf Hf O O O O Hf Hf O O O Hf O Hf O O O Hf Hf O O Hf O O Hf O Hf O O O Hf Hf O O O O O O Hf O O O O O O O O O O La O O O O O La Gd O O O O O La O Gd O O Gd La La O La Gd O O O O Gd Gd", "tags": "011011101101010001010010001001110010000111001101111111010001000001001111211122121221111211221111112221122222122211212222221212211111221222121111111111111111111111111111111111", "positions_angstrom": [[2.528, 2.356, 7.869], [5.022, 7.307, 13.124], [8.746, 10.313, 10.609], [9.384, 2.866, 5.596], [2.44, 1.787, 12.406], [2.973, 4.288, 11.533], [5.401, 3.696, 15.82], [5.701, 1.542, 8.254], [4.053, 2.109, 10.34], [2.242, 8.282, 9.9], [9.777, 0.232, 5.866], [2.413, 7.369, 11.2], [1.121, 2.605, 8.643], [10.545, 5.185, 16.28], [4.651, 5.591, 5.326], [5.046, 5.304, 8.481], [5.757, 1.38, 6.642], [9.746, 9.245, 9.856], [10.267, 6.33, 7.682], [6.638, 1.55, 10.566], [6.161, 8.542, 7.984], [0.676, 4.146, 8.486], [4.919, 1.456, 13.388], [8.3, 8.687, 6.314], [2.06, 7.514, 8.467], [2.782, 2.344, 6.25], [3.292, 7.904, 15.012], [6.246, 7.569, 5.541], [6.214, 5.723, 7.449], [9.183, 7.787, 10.276], [0.894, 9.264, 10.064], [8.945, 6.355, 11.064], [2.756, 3.814, 5.562], [6.211, 10.37, 6.167], [5.584, 4.068, 13.257], [10.495, 1.789, 7.802], [9.468, 9.701, 8.32], [2.093, 6.323, 6.157], [4.251, 1.66, 6.028], [3.756, 8.969, 9.553], [1.417, 2.371, 10.201], [7.407, 6.085, 11.466], [6.706, 8.83, 6.487], [8.045, 3.649, 6.183], [4.472, 6.92, 14.618], [3.219, 3.004, 14.564], [3.29, 5.213, 6.145], [0.361, 1.081, 17.957], [1.208, 5.642, 15.248], [5.031, 6.67, 9.497], [3.334, 1.587, 13.74], [5.534, 4.026, 9.458], [6.193, 9.261, 10.381], [10.001, 6.19, 12.267], [1.117, 7.121, 7.196], [4.53, 3.979, 14.52], [1.428, 1.684, 5.602], [7.371, 4.934, 5.354], [9.78, 4.975, 8.448], [2.741, 2.734, 11.123], [6.162, 5.963, 5.844], [6.855, 2.518, 6.206], [9.676, 9.382, 6.75], [8.59, 4.231, 7.623], [10.389, 1.69, 6.17], [5.272, 8.402, 9.34], [3.717, 4.89, 7.675], [0.492, 8.458, 6.504], [7.158, 10.475, 10.984], [9.278, 5.212, 9.931], [5.484, 2.312, 9.659], [6.764, 10.525, 16.566], [3.812, 10.412, 25.415], [3.79, 5.557, 20.015], [2.96, 10.792, 14.574], [7.305, 9.403, 21.488], [2.063, 4.011, 24.985], [2.064, 9.26, 24.982], [0.349, 5.609, 20.134], [7.315, 7.971, 25.351], [9.265, 4.364, 19.661], [3.812, 6.596, 23.884], [5.563, 9.259, 24.983], [5.678, 6.884, 15.688], [7.341, 6.537, 17.976], [9.209, 6.007, 15.913], [7.386, 4.11, 21.399], [0.317, 1.347, 23.884], [0.349, 6.869, 21.755], [10.563, 3.579, 16.485], [0.311, 5.162, 25.408], [5.562, 10.727, 23.595], [2.03, 3.055, 21.409], [5.617, 3.09, 21.387], [5.565, 8.211, 21.278], [0.308, 10.913, 19.951], [7.452, 5.441, 19.686], [9.025, 9.658, 19.617], [0.314, 7.972, 25.351], [3.814, 2.722, 25.357], [2.064, 5.476, 23.593], [7.303, 10.872, 20.085], [3.788, 10.951, 20.025], [9.065, 10.73, 23.591], [2.065, 2.749, 23.403], [9.066, 8.001, 23.397], [9.063, 4.009, 24.978], [0.314, 10.414, 25.409], [9.088, 3.029, 21.301], [7.31, 5.16, 25.404], [5.56, 2.748, 23.397], [7.314, 2.72, 25.348], [9.044, 8.264, 21.291], [2.089, 8.29, 21.216], [5.563, 7.998, 23.399], [2.016, 1.754, 19.919], [5.561, 4.01, 24.978], [9.062, 5.479, 23.59], [9.069, 2.751, 23.395], [0.313, 6.595, 23.883], [2.066, 7.998, 23.399], [7.313, 1.344, 23.882], [10.739, 1.595, 21.702], [3.813, 5.163, 25.41], [8.094, 3.225, 15.361], [7.312, 6.596, 23.882], [3.813, 1.345, 23.888], [0.293, 4.172, 21.643], [7.327, 1.582, 21.762], [3.67, 4.881, 17.982], [3.842, 9.386, 21.393], [5.592, 1.723, 19.908], [2.066, 10.724, 23.591], [9.064, 9.262, 24.979], [3.575, 8.326, 17.846], [3.813, 7.971, 25.354], [0.314, 2.721, 25.354], [5.561, 5.477, 23.588], [3.793, 6.862, 21.741], [7.314, 10.412, 25.408], [5.234, 9.994, 16.368], [3.805, 4.134, 21.497], [1.954, 4.344, 19.803], [7.314, 6.858, 21.613], [1.924, 2.991, 17.85], [9.215, 6.917, 19.785], [7.386, 3.97, 18.008], [5.382, 6.932, 19.74], [3.692, 1.386, 18.039], [0.483, 5.713, 17.813], [5.229, 9.734, 13.993], [2.405, 6.723, 17.03], [0.927, 8.395, 16.803], [5.559, 4.417, 19.77], [2.072, 6.882, 19.741], [0.31, 9.36, 21.39], [6.988, 1.159, 17.712], [9.416, 7.945, 17.615], [7.186, 11.006, 15.096], [5.687, 8.084, 17.796], [2.06, 9.791, 19.64], [3.802, 1.598, 21.745], [5.378, 2.996, 17.995], [7.276, 2.246, 13.614], [1.599, 6.001, 12.919], [8.924, 1.713, 19.73], [2.53, 10.013, 16.792], [7.215, 5.188, 16.147], [7.031, 10.42, 12.562], [3.791, 5.438, 14.461], [7.58, 9.23, 17.048], [5.632, 9.674, 19.589], [8.924, 2.421, 17.432], [5.327, 5.664, 11.729]]}, "run_times": ["melt and quench of 2 cells with the learned potential PET-MAD, 64 runs (174 atoms): 2,532 to 4,941 s each on 4 vCPUs (AMD EPYC, Intel Xeon).", "r²SCAN relaxation in VASP, 127 runs (174 atoms): 2,236 to 8,205 s each on 16 vCPUs (AMD EPYC, Intel Xeon).", "HSE06 single point in VASP, 4 runs (174 atoms): 1,864 to 2,504 s each on 16 vCPUs (AMD EPYC, Intel Xeon)."]}